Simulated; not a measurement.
{"material": "I4₁md TaP(001) on P2₁3 RhSi(100)", "family": "joints between two conductors", "design": {"substrate": "RhSi", "film": "TaP", "fit": 1}, "method": "One abrupt interface between two stoichiometric slabs in vacuum, at 0 K, with the film strained to the substrate. Indices are on the axes of each space group's standard setting. Each crystal was relaxed beforehand in r²SCAN+rVV10 in VASP. The learned potential PET-MAD ranked its faces and endings, and with D3 chose the arrangement, and but for magnetic metals and some other magnets set the film's thinning and inner displacements and each slab's far face, which DFT holds as they are. On earlier builds of our DFT code (PAW, 480 eV, dipole correction), r²SCAN+rVV10 first relaxed up to 6 Å on each side of the interface, and the same atoms of each slab alone, for up to three pairs of endings. The reported pair is the one that then had the highest work of separation less the cost of its two cuts, which is the potential's less what the bare slabs gain in DFT. The (001) of TaP is cut with its metal outermost. Wherever its bare slab's outer plane isn't yet wholly of P, the method starts that slab again with its outer bilayer slid and turned over, so that each Ta lies over an atom of P in the next bilayer, and each P over one of Ta. The film is then joined to the substrate again. PET-MAD, with D3, tries 48 placings of the two relaxed slabs as rigid bodies, and r²SCAN+rVV10 relaxes the best. That cell ends 0.91 J/m² above the first, so the first is reported. In the reported joined cell, TaP's outer plane is still wholly of Ta. The other bare slab is the search's own, and may not be its lowest.", "check_against_measurements": {"summary": "The works were compared with published values for 30 pairs. The 6 pairs of solid elements, whose values rest on estimated surface energies, were 0.27 J/m² off (root mean square), but the 24 of a metal on a carbide, nitride or boride, mostly measured as liquid drops and then raised by 28% (the median by which the solid metals' calculated surface energies exceed their liquids' measured surface tensions), were 1.3 J/m² too high on average, and their differences hardly beat predicting none (1.15 against 1.26 J/m²). The work functions of 41 faces, nearly all of elements, were 0.31 eV off, and 0.11 eV too low on average. Works between other compounds, and the distance, are unchecked. About a fifth of the library was added after this comparison: most of its magnets, ordered alloys and semimetals, every crystal of over 24 atoms, and those with Pr, Nd or a noble gas.", "properties": {"work of separation": {"bar": "missed, with an error in a change of 1.18 J/m², against a bar of 0.45 and 1.44 for predicting no change", "least_change_taken_as_resolved": "1.45 J/m²"}, "contact potential": {"bar": "missed, with an error in a change of 0.41 eV, against a bar of 0.30 and 0.82 for predicting no change", "least_change_taken_as_resolved": "0.45 eV"}}}, "warnings": ["Nothing tests how far the two crystals would react in time, or whether this interface could be grown. Other faces, endings or oxygen contents can give very different values."], "caution": "Some of these results are doubtful; see the notes after them.", "substrate": {"formula": "RhSi", "space_group": "P2_13", "lattice_lengths_A": [4.678, 4.678, 4.678], "face": "(100)", "cells_in_the_ending": 1, "outer_planes_before_relaxing": "RhSi, RhSi at 0.9 Å, RhSi at 2.3 Å", "on_the_relaxed_bare_face": "each element's outermost atom lies at a depth of 0.0 Å for Rh and 0.0 Å for Si", "bare_work_function_eV": 4.6}, "film": {"formula": "TaP", "space_group": "I4_1md", "lattice_lengths_A": [3.318, 3.318, 11.35], "face": "(001)", "cells_in_the_ending": 1, "outer_planes_before_relaxing": "Ta, P at 0.9 Å, Ta at 2.8 Å", "on_the_relaxed_bare_face": "each element's outermost atom lies at a depth of 0.0 Å for P and 0.9 Å for Ta", "note": "The lattice lengths are the unstrained crystal's, and the bare levels the strained film's.", "bare_work_function_eV": 4.45}, "fit": "2 cells of TaP(001) on 1 of RhSi(100), with [110] along [010], in 21.9 Å² and 40 atoms; the film is strained by −0.3% and −0.3% in the plane and +0.5% along its normal", "values": {"work_of_separation_J_per_m2": 2.99, "shortest_distance_across_A": 2.59, "contact_potential_eV": -0.15}, "standard_errors": {}, "definitions": {"work_of_separation_J_per_m2": "The energy to part the interface into two relaxed slabs, with the film still strained.", "shortest_distance_across_A": "The shortest distance between an atom of the substrate and one of the film.", "contact_potential_eV": "The film's work function less the substrate's, on the bare faces that join."}, "search": ["the learned potential PET-MAD, with D3's dispersion, relaxed 32 placings, and has a work of separation of 4.89 J/m² for this one, against its own bare slabs", "RhSi ends, before relaxing and in one cell of its face, in RhSi, RhSi at 0.9 Å, RhSi at 2.3 Å", "TaP ends, before relaxing and in one cell of its face, in Ta, P at 0.9 Å, Ta at 2.8 Å"], "other_endings": [], "bonding": "shortest distance across 2.59 Å (Ta–Si, the film's atom first); contacts within 1.17 times their covalent radii and 0.7 Å of both atoms' shortest: Ta–Si 13.7 per nm² at 2.59–2.78 Å, Ta–Rh 18.3 per nm² at 2.60–3.24 Å", "structure": {"cell_A": [[4.678, 0.0, 0.0], [0.0, 4.678, 0.0], [0.0, 0.0, 38.4]], "symbols": "Rh Si Si Rh Rh Si Si Rh Rh Si Si Rh Rh Si Si Rh Rh Si Si Rh P Ta P Ta P Ta P Ta P Ta P Ta P Ta P Ta P Ta P Ta", "substrate_atoms": 20, "positions_from_the_learned_potential_A": [[1.88, 2.72, 7.1], [4.17, 1.92, 7.09], [1.93, 0.41, 7.75], [4.24, 4.27, 7.89], [0.42, 1.89, 9.36], [2.77, 2.77, 9.3], [0.43, 4.25, 10.16], [2.77, 0.45, 10.19], [1.89, 2.8, 11.63], [4.24, 1.91, 11.64], [1.89, 0.44, 12.47], [4.23, 4.22, 12.51], [0.44, 1.89, 13.95], [2.77, 2.78, 13.97], [0.44, 4.23, 14.79], [2.77, 0.46, 14.79], [1.88, 2.77, 16.3], [4.25, 1.89, 16.4], [1.85, 0.49, 17.0], [4.23, 4.25, 17.05], [1.02, 1.6, 31.31], [1.02, 3.94, 30.39], [2.19, 0.43, 28.45], [4.53, 0.43, 27.48], [1.02, 3.93, 25.6], [1.02, 1.59, 24.65], [4.53, 0.43, 22.76], [2.19, 0.42, 21.83], [0.96, 1.55, 19.95], [1.09, 3.88, 19.14], [3.36, 3.94, 31.31], [3.36, 1.6, 30.39], [4.53, 2.77, 28.45], [2.19, 2.77, 27.48], [3.36, 1.59, 25.6], [3.36, 3.93, 24.65], [2.19, 2.77, 22.75], [4.53, 2.77, 21.84], [3.42, 3.97, 19.94], [3.27, 1.63, 19.0]], "relaxed_positions_A": [[1.88, 2.72, 7.1], [4.17, 1.92, 7.09], [1.93, 0.41, 7.75], [4.24, 4.27, 7.89], [0.42, 1.89, 9.36], [2.77, 2.77, 9.3], [0.43, 4.25, 10.16], [2.77, 0.45, 10.19], [1.89, 2.8, 11.63], [4.24, 1.91, 11.64], [1.9, 0.44, 12.48], [4.22, 4.22, 12.51], [0.45, 1.87, 13.95], [2.77, 2.77, 13.99], [0.42, 4.22, 14.82], [2.78, 0.45, 14.8], [1.87, 2.77, 16.32], [4.26, 1.87, 16.43], [1.84, 0.49, 17.02], [4.21, 4.22, 17.1], [1.01, 1.61, 31.4], [1.01, 3.94, 30.48], [2.18, 0.43, 28.54], [4.52, 0.43, 27.57], [1.01, 3.94, 25.69], [1.01, 1.6, 24.74], [4.51, 0.44, 22.85], [2.17, 0.43, 21.9], [0.95, 1.58, 19.99], [1.09, 3.91, 19.16], [3.35, 3.94, 31.4], [3.35, 1.61, 30.48], [4.52, 2.77, 28.54], [2.18, 2.77, 27.57], [3.35, 1.6, 25.69], [3.35, 3.94, 24.74], [2.17, 2.77, 22.84], [4.51, 2.78, 21.89], [3.42, 3.98, 19.98], [3.26, 1.64, 19.02]], "largest_force_eV_per_A": 0.013}, "notes_on_the_results": {"warnings": ["TaP has few states at its Fermi level, which its faces, strain or doping can therefore move, and it's calculated without spin–orbit coupling.", "Alone, the slab of TaP has rearranged, moving an atom of Ta by 2.0 Å. Its bare levels are that slab's, and the work is measured against it.", "The new slab is one more start, and not a search of the face's reconstructions, and the second joined cell is one more placing. A lower joined cell would have a higher work, and could have another line-up and dipole. The comparison with measurements had each search's own bare slabs and joined cell, so it doesn't test a work that is found this way."]}, "run_times": ["structure search with the learned potential PET-MAD and D3 (40 atoms): 86 s on 16 vCPUs (AMD EPYC).", "r²SCAN+rVV10 relaxation of a slab in our DFT code, 3 runs (20 to 40 atoms): 76 to 135 s each on 16 vCPUs (Intel Xeon).", "r²SCAN+rVV10 single point of a slab in our DFT code, 3 runs (20 to 40 atoms): 51 to 486 s each on 16 vCPUs (Intel Xeon).", "r²SCAN+rVV10 single point of a slab in our DFT code, 2 runs (40 atoms): 150 to 163 s each on 16 vCPUs (Intel Xeon).", "r²SCAN+rVV10 single point of a slab in our DFT code, 3 runs (20 atoms): 73 to 89 s each on 8 vCPUs (AMD EPYC, Intel Xeon).", "r²SCAN+rVV10 relaxation of a slab in our DFT code, 2 runs (20 to 40 atoms): 97 to 146 s each on 8 vCPUs (Intel Xeon).", "search of a film's placings with the learned potential PET-MAD and D3 (40 atoms): 42 s on 16 vCPUs (AMD EPYC)."]}